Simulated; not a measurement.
{"formula": "Sr2Ir2Ga3", "space_group": "C2/m", "property": "relaxed structure and formation energy", "method": {"name": "r²SCAN", "program": "our DFT code", "known_error": "On alloys and other crystals with few anions or none in our tests, it missed measured formation enthalpies by 0.05 eV per atom and volumes by 1.5% on average. Its competing phases and elements may have used any of our builds. Put on one zero, their energies agreed within 0.13 meV per atom in nine of ten, but about one magnetic run in fifty ended in another state."}, "notes": ["A learned potential took the relaxation's first steps, and DFT finished it. No distortion of lower symmetry was looked for, except any that an order of spins or orbitals brings, so the crystal may be unstable against one.", "The values with spin–orbit coupling rest on a further run, with no atom moved. All the others leave it out. In our tests on six compounds, our DFT code and VASP differed by 0.01 eV per atom on average in the coupling's effect on the formation energy.", "The hull is built from a list of measured and predicted phases of these elements, in the same method. Most of those were relaxed by a learned potential and then loosely by DFT, which in a few left the potential's cell as it was.", "In our tests the cohesive energies of 22 transition metals missed by 0.4 eV per atom on average, and a compound carries its elements' errors in proportion.", "The states at the Fermi level are averaged over about 0.1 eV.", "A label such as Ga1 counts that element's sites, in the structure's order.", "The formation energy is relative to fcc Sr (ferromagnetic in r²SCAN, unlike the real metal; the moments lower that metal by about 8 meV per Sr atom), fcc Ir and α-Ga.", "Our list of phases has no other structure of this formula, so none was compared."], "structure": {"cell": {"a": 11.177, "b": 4.041, "c": 7.576, "beta": 119.01}, "sites": [["Sr", "4i", 0.3593, 0, 0.237], ["Ir", "4i", 0.3767, 0, 0.7936], ["Ga", "2a", 0, 0, 0], ["Ga", "4i", 0.1568, 0, 0.4408]], "relaxed_in": "r²SCAN", "before_relaxation": {"source": "a calculated one from the Alexandria database", "space_group": "C2/m", "cell": {"a": 11.205, "b": 4.078, "c": 7.621, "beta": 118.54}, "sites": [["Sr", "4i", 0.3587, 0, 0.2362], ["Ir", "4i", 0.376, 0, 0.7929], ["Ga", "2a", 0, 0, 0], ["Ga", "4i", 0.1541, 0, 0.4409]]}}, "values": {"formation_energy_eV_per_atom": -0.607, "energy_above_hull_meV_per_atom": 24, "cohesive_energy_eV_per_atom": 4.37, "band_gap_eV": 0.0, "states_at_fermi_level_per_eV_per_atom": 0.42, "unenhanced_sommerfeld_coefficient_mJ_per_K2_per_mol_of_atoms": 0.99, "density_g_per_cm3": 8.53, "volume_Å3_per_atom": 21.38, "magnetic_order": "none", "formation_energy_with_spin_orbit_eV_per_atom": -0.593, "band_gap_with_spin_orbit_eV": 0.0, "states_at_fermi_level_with_spin_orbit_per_eV_per_atom": 0.45, "dimensions_of_bonding": 3, "is_polar": false, "nearest_neighbours_Å": {"Ir–Ga": 2.52, "Sr–Ir": 3.07}, "neighbours": {"Sr": "4 Ir (1 at 3.07, 2 at 3.24 and 1 at 3.46 Å), 8 Ga at 3.24 to 3.54 Å and 3 Sr (1 at 3.69 and 2 at 3.80 Å)", "Ir": "5 Ga (2 at 2.52, 2 at 2.59 and 1 at 2.61 Å), 1 Ir at 3.00 Å and 4 Sr (1 at 3.07, 2 at 3.24 and 1 at 3.46 Å)", "Ga1": "4 Ir at 2.52 Å, 2 Ga at 2.92 Å and 6 Sr (2 at 3.52 and 4 at 3.54 Å)", "Ga2": "3 Ir (2 at 2.59 and 1 at 2.61 Å), 3 Ga (2 at 2.72 and 1 at 2.92 Å) and 5 Sr (2 at 3.24, 1 at 3.30 and 2 at 3.54 Å)"}, "lowest_mixture_of_other_formulas": [{"formula": "SrIr2Ga2", "space_group": "Fddd", "share_of_atoms": 0.476, "formation_energy_eV_per_atom": -0.674, "structure_is_by_analogy": true}, {"formula": "Sr3Ir2Ga3", "space_group": "Pnma", "share_of_atoms": 0.381, "formation_energy_eV_per_atom": -0.586, "structure_is_from": "Alexandria"}, {"formula": "SrGa2", "space_group": "P6/mmm", "share_of_atoms": 0.143, "formation_energy_eV_per_atom": -0.602, "structure_is_from": "the Materials Project"}], "energy_above_that_mixture_meV_per_atom": 24}, "notes_on_the_results": {"notes": ["The relaxed crystal is itself among the listed phases, one from Alexandria.", "No lower state came from starting with parallel or opposed spins."]}, "run_times": {"relaxation_and_ground_state": ["The learned potential PET-MAD, first guess at the structure, which DFT may not use (7 atoms): 14 s on 4 vCPUs (AMD EPYC).", "Our DFT code, r²SCAN single point, 6 runs (7 atoms): from 10 s (60 k-points, spin-polarised) to 21 s (240 k-points, spin-polarised, light settings) on 4 vCPUs (AMD EPYC), summing to 92 s.", "Our DFT code, r²SCAN single point, 5 runs: from 8 s (14 atoms, 120 k-points, spin-polarised, light settings) to 12 s (7 atoms, 672 k-points) on 16 vCPUs (AMD EPYC), summing to 50 s.", "Our DFT code, r²SCAN relaxation (7 atoms, 240 k-points, 7 steps): 12 s on 16 vCPUs (AMD EPYC).", "Our DFT code, r²SCAN single point with band energies (7 atoms, 288 k-points, bands at 386 k-points): 10 s on 16 vCPUs (AMD EPYC).", "Our DFT code, r²SCAN single point with density of states (7 atoms, 135 k-points, 1,080-point k-mesh for the density of states): 11 s on 16 vCPUs (AMD EPYC).", "Our DFT code, r²SCAN+SOC single point with density of states (7 atoms, 135 k-points, 1,080-point k-mesh for the density of states): 23 s on 16 vCPUs (AMD EPYC).", "Together these used 35 vCPU-minutes."]}}